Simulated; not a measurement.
{"material": "HfSi₂ on AlP(110)", "family": "semiconductors under one contact", "design": {"semiconductor": "AlP", "face": "(110)", "contact": "HfSi2"}, "name": "HfSi₂ on AlP(110)", "semiconductor": "AlP", "semiconductor_face": "(110)", "contact": "HfSi2", "contact_structure": "C49", "contact_space_group": "Cmcm", "spin": "none, so any magnetic order is left out", "terminating_element": null, "segregated_element": null, "method": "Periodic cells of alternating semiconductor and contact, each with two interfaces and its own orientation of the contact, which takes the strain. The learned potential PET-MAD chose each cell's endings and arrangement. Our DFT code then relaxed all but the semiconductor's middle in r²SCAN (PAW, 480 eV). A barrier joins r²SCAN's Fermi level to the bulk's HSE06 band edges through the electrostatic potential in that middle, with spin–orbit coupling in the valence edge. It and the interface energy are means of the cell's two interfaces. The interface energy is against the bulk semiconductor and the strained contact, whose strain energy is the learned potential's, at the chemical potentials given, which are in the middle of any range that is left free, and against the pure element for any added atoms. That with no reservoir has each cell at the potentials that favour it least, of those that the two crystals allow. A relaxation has settled once its forces are under 0.12 eV/Å and the next step promises under 0.03 eV, or once they are under 0.35 eV/Å and two steps have gained under 0.03 eV.", "check_against_measurements": {"summary": "The calculated electron barriers were compared with 84 published values, for cleanly laid metals and a few silicides on 16 semiconductors, and their difference between two semiconductors under one contact was 0.42 eV off (root mean square), or 0.38 eV without two partly finished cases. Diamond, SiC, GaN and ZnO were then set aside, as their barriers had been 0.6 to 1.2 eV off in separate checks of changing the contact, and on the other eleven it was 0.30 eV off, against 0.58 eV for predicting none, with barriers that were 0.16 eV too low on average, and nearly 0.4 eV on ZnS, ZnTe and CdTe. The difference between two contacts on one III–V crystal was worse than predicting none, and so was that between two nitrides or other such compounds on Si or Ge. On Ge, counting a later comparison, six of the seven contacts that were calculated under 0.35 eV measure 0.49 to 0.60. The ordered alloys, InAs, GaSb, AlSb, AlP, BP, BAs, BeTe, CdSe, the polar faces of CdS, compound contacts on any of these but Si and Ge, hole barriers, interface energies and the effect of changing the face are unchecked.", "properties": {"electron barrier": {"bar": "missed, with an error in a change of 0.42 eV, against a bar of 0.40 and 1.50 for predicting no change, once two partly finished cases are counted", "least_change_taken_as_resolved": "0.45 eV"}}, "failed": {"a barrier's change between two contacts on one III–V crystal": "an error in a change of 0.22 eV, against a bar of 0.40 and 0.17 for predicting no change", "a barrier's change between two nitrides or other such compounds on Si or Ge": "an error in a change of 0.36 eV, against a bar of 0.40 and 0.26 for predicting no change"}}, "notes": ["every interface is clean and at 0 K; the search lets the outer 3 to 4 Å of each crystal mix, which for a reactive metal can take up most or all of the contact, as that may be only 11 Å thick", "the search is short and can miss the lowest arrangement, and the barriers have no image lowering or band bending", "the k-mesh is shifted to leave out the zone's centre, so states at a band's very edge aren't sampled; a negative barrier means that the Fermi level lies in the band, and its size is rough", "VASP supplied the band edges' small steps from the k-mesh to the true extrema, and the spin–orbit shift"], "caution": "Some of these results are doubtful; see the notes after them.", "electron_barrier_eV": 0.58, "hole_barrier_eV": 1.68, "hse06_band_gap_eV": 2.26, "interface_energy_J_per_m2": 0.84, "interface_energy_with_no_reservoir_J_per_m2": 1.61, "values_are": "means over the cells", "cells_without_a_result": 0, "barrier_standard_error_eV": 0.12, "barrier_standard_error_is": "from these cells' scatter", "chemical_potentials_against_the_elements_eV": {"Al": -0.75, "P": -0.75, "Hf": -0.84, "Si": -0.42}, "cells": [{"contact_face": "(010)", "contact_strains_percent": [6.2, -0.2], "area_angstrom2": 84.7, "formula": "Al48Hf32P52Si48", "electron_barrier_eV": 0.38, "hole_barrier_eV": 1.88, "interface_energy_J_per_m2": 0.59, "rough_electron_barriers_at_the_semiconductors_upper_and_lower_faces_from_the_field_in_its_middle_eV": [0.46, 0.3], "k_mesh": [4, 2, 1], "largest_force_eV_per_angstrom": 0.034, "relaxation_settled": true, "thickest_mixed_layer_angstrom": 0.1, "contact_atoms": 80, "contact_atoms_over_3.6_angstrom_from_the_semiconductors": 52, "structure_from_the_learned_potential": {"lattice_angstrom": [[7.738, 0.0, 0.0], [0.0, 10.944, 0.0], [1.922, -4.19, 40.326]], "species": ["Hf", "Hf", "Hf", "Hf", "Hf", "Hf", "Si", "Si", "Si", "Si", "Si", "Si", "Si", "Si", "Si", "Si", "Si", "Si", "Hf", "Hf", "Hf", "Hf", "Hf", "Hf", "Al", "Al", "Hf", "Hf", "P", "P", "Al", "Al", "P", "P", "P", "P", "P", "P", "Al", "Al", "Al", "Al", "Al", "Al", "Al", "Al", "P", "P", "P", "P", "Al", "P", "Al", "P", "Al", "P", "Al", "P", "Al", "P", "Al", "P", "Al", "P", "Al", "P", "Al", "P", "Al", "P", "Al", "P", "Al", "P", "Al", "P", "Al", "P", "Al", "P", "Al", "P", "Al", "P", "Al", "P", "Al", "P", "Al", "P", "Al", "P", "Al", "P", "Al", "P", "Al", "P", "Al", "P", "Al", "P", "Al", "P", "Al", "P", "P", "P", "P", "P", "Al", "Al", "Al", "Al", "Al", "Al", "P", "P", "Al", "Al", "P", "P", "P", "P", "P", "P", "Hf", "Hf", "Hf", "Hf", "Hf", "Hf", "Si", "Si", "Si", "Si", "Si", "Si", "Si", "Si", "Si", "Si", "Si", "Si", "Hf", "Hf", "Hf", "Hf", "Hf", "Hf", "Si", "Si", "Si", "Si", "Si", "Si", "Si", "Si", "Si", "Si", "Si", "Si", "Hf", "Hf", "Hf", "Hf", "Hf", "Hf", "Si", "Si", "Si", "Si", "Si", "Si", "Si", "Si", "Si", "Si", "Si", "Si"], "cartesian_positions_angstrom": [[5.82, 0.252, -16.832], [1.95, 0.252, -16.829], [5.819, 3.919, -16.832], [1.95, 3.917, -16.828], [5.818, 7.578, -16.8], [1.949, 7.579, -16.799], [3.882, 2.074, -16.116], [0.019, 2.074, -16.117], [0.015, 5.754, -16.053], [3.884, 5.754, -16.053], [3.885, 9.391, -15.98], [0.015, 9.391, -15.98], [5.821, 5.721, -14.588], [1.952, 5.72, -14.588], [5.823, 2.083, -14.622], [5.821, 9.392, -14.542], [1.951, 9.4, -14.539], [1.953, 2.069, -14.588], [7.754, 3.88, -13.944], [3.888, 3.88, -13.944], [3.906, 0.304, -13.904], [7.743, 0.305, -13.904], [0.019, 7.555, -13.808], [3.885, 7.555, -13.808], [5.817, 2.248, -12.082], [1.945, 2.295, -12.047], [1.947, 5.549, -11.972], [5.817, 5.538, -11.971], [3.882, 9.764, -11.735], [7.747, 9.764, -11.735], [5.816, 8.39, -11.655], [1.947, 8.397, -11.656], [0.013, 3.96, -11.305], [3.876, 3.959, -11.305], [5.811, 1.392, -9.795], [1.941, 1.382, -9.789], [5.815, 6.908, -9.688], [1.946, 6.914, -9.688], [3.88, 10.964, -9.686], [7.74, 10.964, -9.685], [0.014, 5.519, -9.504], [3.878, 5.518, -9.504], [5.81, 2.713, -7.806], [1.94, 2.712, -7.804], [5.81, 8.246, -7.705], [1.941, 8.249, -7.705], [3.876, 9.594, -7.75], [0.005, 9.594, -7.75], [3.875, 4.078, -7.681], [0.006, 4.078, -7.681], [0.003, 0.011, -5.791], [5.807, 6.837, -5.816], [0.003, 5.474, -5.771], [5.808, 1.374, -5.837], [3.873, 0.011, -5.79], [1.938, 6.838, -5.817], [3.871, 5.473, -5.771], [1.938, 1.373, -5.836], [1.935, 2.736, -3.869], [0.0, 9.576, -3.869], [1.935, 8.208, -3.869], [0.0, 4.104, -3.869], [5.804, 2.736, -3.869], [3.869, 9.576, -3.869], [5.804, 8.208, -3.869], [3.869, 4.104, -3.869], [3.869, 5.472, -1.935], [1.935, 1.368, -1.935], [3.869, 10.944, -1.935], [1.935, 6.84, -1.935], [0.0, 5.472, -1.935], [5.804, 1.368, -1.935], [0.0, 10.944, -1.935], [5.804, 6.84, -1.935], [5.804, 8.208, 0.0], [3.869, 4.104, 0.0], [5.804, 2.736, 0.0], [3.869, 9.576, 0.0], [1.935, 8.208, 0.0], [0.0, 4.104, 0.0], [1.935, 2.736, 0.0], [0.0, 9.576, 0.0], [0.0, 0.0, 1.935], [5.804, 6.84, 1.935], [0.0, 5.472, 1.935], [5.804, 1.368, 1.935], [3.869, 0.0, 1.935], [1.935, 6.84, 1.935], [3.869, 5.472, 1.935], [1.935, 1.368, 1.935], [1.935, 2.736, 3.869], [0.0, 9.576, 3.869], [1.935, 8.208, 3.869], [0.0, 4.104, 3.869], [5.804, 2.736, 3.869], [3.869, 9.576, 3.869], [5.804, 8.208, 3.869], [3.869, 4.104, 3.869], [3.866, 5.445, 5.805], [1.931, 1.382, 5.836], [3.865, 0.045, 5.758], [1.932, 6.841, 5.824], [-0.003, 5.445, 5.805], [5.8, 1.382, 5.836], [-0.004, 0.045, 5.758], [5.801, 6.841, 5.824], [3.863, 3.96, 7.716], [-0.006, 3.96, 7.716], [-0.006, 9.702, 7.707], [3.863, 9.702, 7.707], [5.798, 8.337, 7.683], [1.928, 8.337, 7.683], [5.798, 2.62, 7.874], [1.929, 2.62, 7.874], [3.864, 5.64, 9.327], [-0.005, 5.64, 9.327], [1.931, 6.927, 9.495], [5.8, 6.927, 9.496], [-0.006, 10.863, 9.76], [3.863, 10.863, 9.76], [5.796, 1.408, 10.13], [1.927, 1.408, 10.13], [3.865, 9.065, 11.411], [-0.004, 9.065, 11.411], [3.863, 5.007, 11.561], [-0.006, 5.007, 11.561], [5.796, 7.052, 12.18], [1.927, 7.052, 12.18], [1.928, 3.429, 12.257], [5.798, 3.429, 12.257], [1.931, 10.58, 12.271], [5.8, 10.58, 12.271], [1.931, 1.541, 14.267], [5.8, 1.541, 14.267], [-0.008, 3.342, 14.288], [3.861, 3.342, 14.288], [-0.01, 7.032, 14.293], [3.859, 7.032, 14.293], [3.861, 10.682, 14.298], [-0.008, 10.682, 14.298], [5.8, 5.208, 14.344], [1.93, 5.208, 14.344], [5.798, 8.838, 14.358], [1.929, 8.838, 14.358], [-0.003, 5.204, 16.393], [-0.004, 1.55, 16.4], [-0.004, 8.837, 16.41], [3.866, 5.204, 16.392], [3.866, 1.55, 16.4], [3.865, 8.837, 16.41], [5.801, 3.373, 17.115], [5.8, 10.672, 17.122], [5.8, 7.018, 17.14], [1.932, 3.373, 17.115], [1.931, 10.672, 17.122], [1.931, 7.018, 17.14], [-0.0, 3.373, 18.615], [-0.001, 10.675, 18.622], [-0.0, 7.018, 18.633], [3.869, 3.373, 18.615], [3.869, 10.675, 18.621], [3.869, 7.018, 18.633], [5.803, 1.555, 19.367], [5.803, 8.848, 19.361], [5.804, 5.191, 19.36], [1.935, 1.555, 19.367], [1.935, 8.848, 19.361], [1.935, 5.191, 19.36], [-0.003, 1.562, 21.419], [-0.003, 8.844, 21.406], [-0.002, 5.192, 21.413], [3.866, 1.561, 21.422], [3.867, 8.844, 21.407], [3.867, 5.193, 21.415], [5.805, 3.377, 21.464], [5.805, 10.675, 21.455], [5.806, 7.017, 21.452], [1.937, 3.377, 21.464], [1.937, 10.675, 21.455], [1.937, 7.017, 21.452]]}, "structure_relaxed_in_r2scan": {"lattice_angstrom": [[7.738, 0.0, 0.0], [0.0, 10.944, 0.0], [1.924, -4.167, 40.393]], "species": ["Hf", "Hf", "Hf", "Hf", "Hf", "Hf", "Si", "Si", "Si", "Si", "Si", "Si", "Si", "Si", "Si", "Si", "Si", "Si", "Hf", "Hf", "Hf", "Hf", "Hf", "Hf", "Al", "Al", "Hf", "Hf", "P", "P", "Al", "Al", "P", "P", "P", "P", "P", "P", "Al", "Al", "Al", "Al", "Al", "Al", "Al", "Al", "P", "P", "P", "P", "Al", "P", "Al", "P", "Al", "P", "Al", "P", "Al", "P", "Al", "P", "Al", "P", "Al", "P", "Al", "P", "Al", "P", "Al", "P", "Al", "P", "Al", "P", "Al", "P", "Al", "P", "Al", "P", "Al", "P", "Al", "P", "Al", "P", "Al", "P", "Al", "P", "Al", "P", "Al", "P", "Al", "P", "Al", "P", "Al", "P", "Al", "P", "Al", "P", "P", "P", "P", "P", "Al", "Al", "Al", "Al", "Al", "Al", "P", "P", "Al", "Al", "P", "P", "P", "P", "P", "P", "Hf", "Hf", "Hf", "Hf", "Hf", "Hf", "Si", "Si", "Si", "Si", "Si", "Si", "Si", "Si", "Si", "Si", "Si", "Si", "Hf", "Hf", "Hf", "Hf", "Hf", "Hf", "Si", "Si", "Si", "Si", "Si", "Si", "Si", "Si", "Si", "Si", "Si", "Si", "Hf", "Hf", "Hf", "Hf", "Hf", "Hf", "Si", "Si", "Si", "Si", "Si", "Si", "Si", "Si", "Si", "Si", "Si", "Si"], "cartesian_positions_angstrom": [[5.812, 0.254, -16.829], [1.943, 0.253, -16.83], [5.812, 3.904, -16.858], [1.943, 3.905, -16.858], [5.812, 7.562, -16.821], [1.943, 7.562, -16.821], [3.876, 2.076, -16.125], [0.009, 2.076, -16.125], [0.008, 5.722, -16.092], [3.877, 5.722, -16.093], [3.877, 9.375, -15.997], [0.008, 9.375, -15.997], [5.811, 5.703, -14.593], [1.942, 5.703, -14.593], [5.811, 2.048, -14.58], [5.811, 9.396, -14.516], [1.942, 9.396, -14.517], [1.942, 2.048, -14.576], [7.746, 3.875, -13.974], [3.877, 3.875, -13.974], [3.875, 0.291, -13.889], [7.747, 0.291, -13.888], [0.007, 7.545, -13.829], [3.876, 7.545, -13.829], [5.812, 2.271, -12.058], [1.942, 2.277, -12.054], [1.94, 5.487, -11.968], [5.81, 5.485, -11.968], [3.876, 9.687, -11.74], [7.745, 9.687, -11.74], [5.811, 8.322, -11.679], [1.942, 8.322, -11.679], [0.006, 3.916, -11.283], [3.875, 3.916, -11.283], [5.808, 1.338, -9.804], [1.939, 1.338, -9.803], [5.809, 6.918, -9.668], [1.94, 6.919, -9.668], [3.874, 10.923, -9.72], [7.743, 10.923, -9.72], [0.005, 5.526, -9.548], [3.874, 5.526, -9.548], [5.807, 2.708, -7.843], [1.938, 2.708, -7.843], [5.807, 8.245, -7.693], [1.937, 8.244, -7.693], [3.872, 9.591, -7.747], [0.003, 9.591, -7.747], [3.872, 4.085, -7.712], [0.003, 4.085, -7.712], [0.002, 0.016, -5.805], [5.806, 6.834, -5.803], [0.001, 5.463, -5.793], [5.806, 1.387, -5.842], [3.872, 0.016, -5.805], [1.936, 6.832, -5.802], [3.872, 5.462, -5.793], [1.937, 1.387, -5.842], [1.935, 2.736, -3.869], [0.0, 9.576, -3.869], [1.935, 8.208, -3.869], [0.0, 4.104, -3.869], [5.804, 2.736, -3.869], [3.869, 9.576, -3.869], [5.804, 8.208, -3.869], [3.869, 4.104, -3.869], [3.869, 5.472, -1.935], [1.935, 1.368, -1.935], [3.869, 10.944, -1.935], [1.935, 6.84, -1.935], [0.0, 5.472, -1.935], [5.804, 1.368, -1.935], [0.0, 10.944, -1.935], [5.804, 6.84, -1.935], [5.804, 8.208, 0.0], [3.869, 4.104, 0.0], [5.804, 2.736, 0.0], [3.869, 9.576, 0.0], [1.935, 8.208, 0.0], [0.0, 4.104, 0.0], [1.935, 2.736, 0.0], [0.0, 9.576, 0.0], [0.0, 0.0, 1.935], [5.804, 6.84, 1.935], [0.0, 5.472, 1.935], [5.804, 1.368, 1.935], [3.869, 0.0, 1.935], [1.935, 6.84, 1.935], [3.869, 5.472, 1.935], [1.935, 1.368, 1.935], [1.935, 2.736, 3.869], [0.0, 9.576, 3.869], [1.935, 8.208, 3.869], [0.0, 4.104, 3.869], [5.804, 2.736, 3.869], [3.869, 9.576, 3.869], [5.804, 8.208, 3.869], [3.869, 4.104, 3.869], [3.869, 5.442, 5.817], [1.935, 1.389, 5.836], [3.869, 0.05, 5.763], [1.934, 6.844, 5.819], [-0.0, 5.442, 5.817], [5.804, 1.389, 5.836], [-0.0, 0.05, 5.763], [5.804, 6.844, 5.819], [3.869, 3.959, 7.716], [-0.0, 3.959, 7.716], [-0.0, 9.705, 7.71], [3.869, 9.705, 7.71], [5.804, 8.33, 7.694], [1.934, 8.331, 7.694], [5.804, 2.622, 7.889], [1.934, 2.622, 7.889], [3.868, 5.63, 9.339], [-0.001, 5.63, 9.339], [1.933, 6.916, 9.493], [5.803, 6.916, 9.493], [-0.001, 10.852, 9.774], [3.868, 10.852, 9.774], [5.803, 1.414, 10.14], [1.933, 1.414, 10.14], [3.868, 9.066, 11.426], [-0.002, 9.066, 11.426], [3.867, 5.038, 11.585], [-0.002, 5.038, 11.585], [5.802, 7.045, 12.202], [1.933, 7.045, 12.202], [1.933, 3.465, 12.27], [5.802, 3.465, 12.27], [1.933, 10.56, 12.296], [5.802, 10.56, 12.296], [1.933, 1.545, 14.271], [5.802, 1.545, 14.271], [-0.002, 3.354, 14.317], [3.868, 3.354, 14.317], [-0.002, 7.047, 14.311], [3.868, 7.047, 14.311], [3.868, 10.713, 14.334], [-0.002, 10.713, 14.334], [5.802, 5.226, 14.371], [1.933, 5.226, 14.371], [5.802, 8.828, 14.374], [1.932, 8.828, 14.374], [-0.002, 5.212, 16.421], [-0.002, 1.562, 16.437], [-0.002, 8.851, 16.435], [3.867, 5.212, 16.421], [3.867, 1.562, 16.437], [3.867, 8.851, 16.435], [5.802, 3.385, 17.16], [5.802, 10.683, 17.168], [5.802, 7.029, 17.161], [1.932, 3.385, 17.16], [1.932, 10.683, 17.168], [1.932, 7.029, 17.161], [-0.002, 3.379, 18.686], [-0.002, 10.685, 18.692], [-0.002, 7.026, 18.673], [3.867, 3.379, 18.686], [3.867, 10.685, 18.692], [3.867, 7.026, 18.673], [5.802, 1.566, 19.41], [5.802, 8.85, 19.398], [5.802, 5.204, 19.402], [1.932, 1.566, 19.41], [1.932, 8.85, 19.398], [1.932, 5.204, 19.402], [-0.002, 1.565, 21.471], [-0.002, 8.85, 21.447], [-0.002, 5.2, 21.485], [3.867, 1.565, 21.471], [3.867, 8.85, 21.447], [3.867, 5.2, 21.485], [5.801, 3.391, 21.506], [5.802, 10.674, 21.49], [5.802, 7.028, 21.497], [1.932, 3.391, 21.506], [1.932, 10.674, 21.49], [1.932, 7.028, 21.497]]}}, {"contact_face": "(010)", "contact_strains_percent": [5.9, 0.1], "area_angstrom2": 84.7, "formula": "Al52Hf38P52Si60", "electron_barrier_eV": 0.5, "hole_barrier_eV": 1.76, "interface_energy_J_per_m2": 0.83, "k_mesh": [4, 2, 1], "largest_force_eV_per_angstrom": 0.083, "relaxation_settled": true, "thickest_mixed_layer_angstrom": 0.0, "contact_atoms": 98, "contact_atoms_over_3.6_angstrom_from_the_semiconductors": 74, "structure_from_the_learned_potential": {"lattice_angstrom": [[7.738, 0.0, 0.0], [0.0, 10.944, 0.0], [-3.887, -3.671, 44.814]], "species": ["Hf", "Hf", "Hf", "Hf", "Hf", "Hf", "Si", "Si", "Si", "Si", "Si", "Si", "Si", "Si", "Si", "Si", "Si", "Si", "Hf", "Hf", "Hf", "Hf", "Hf", "Hf", "Hf", "Al", "P", "P", "Al", "Al", "Al", "P", "P", "P", "P", "P", "P", "Al", "Al", "Al", "Al", "Al", "Al", "Al", "Al", "P", "P", "P", "P", "Al", "P", "Al", "P", "Al", "P", "Al", "P", "Al", "P", "Al", "P", "Al", "P", "Al", "P", "Al", "P", "Al", "P", "Al", "P", "Al", "P", "Al", "P", "Al", "P", "Al", "P", "Al", "P", "Al", "P", "Al", "P", "Al", "P", "Al", "P", "Al", "P", "Al", "P", "Al", "P", "Al", "P", "Al", "P", "Al", "P", "Al", "P", "Al", "P", "P", "P", "P", "P", "Al", "Al", "Al", "Al", "Al", "Al", "Al", "Al", "P", "P", "P", "P", "P", "P", "Al", "Al", "Al", "P", "P", "Al", "Hf", "Hf", "Hf", "Hf", "Hf", "Hf", "Hf", "Si", "Si", "Si", "Si", "Si", "Si", "Si", "Si", "Si", "Si", "Si", "Si", "Hf", "Hf", "Hf", "Hf", "Hf", "Hf", "Si", "Si", "Si", "Si", "Si", "Si", "Si", "Si", "Si", "Si", "Si", "Si", "Hf", "Hf", "Hf", "Hf", "Hf", "Hf", "Si", "Si", "Si", "Si", "Si", "Si", "Si", "Si", "Si", "Si", "Si", "Si", "Hf", "Hf", "Hf", "Hf", "Hf", "Hf", "Si", "Si", "Si", "Si", "Si", "Si", "Si", "Si", "Si", "Si", "Si", "Si"], "cartesian_positions_angstrom": [[3.912, 7.619, -16.819], [7.738, 7.619, -16.82], [7.744, 3.965, -16.794], [0.014, 0.315, -16.794], [3.894, 0.315, -16.794], [3.901, 3.965, -16.794], [1.955, 5.84, -16.088], [1.954, 2.14, -16.089], [1.956, 9.394, -16.064], [5.824, 5.822, -16.053], [5.822, 2.108, -16.011], [5.824, 9.434, -15.993], [1.954, 3.988, -14.587], [1.956, 0.308, -14.552], [5.822, 3.974, -14.535], [1.953, 7.59, -14.34], [5.823, 0.359, -14.322], [5.822, 7.593, -14.281], [0.021, 9.441, -13.963], [3.885, 5.76, -13.954], [3.883, 9.438, -13.96], [0.022, 5.76, -13.955], [0.068, 2.21, -13.873], [3.839, 2.212, -13.87], [1.948, 11.103, -11.968], [5.816, 8.19, -11.805], [3.953, 4.24, -11.79], [7.681, 4.241, -11.791], [1.946, 8.017, -11.749], [5.819, 2.673, -11.722], [1.948, 2.975, -11.675], [0.042, 9.526, -11.368], [3.85, 9.526, -11.364], [5.81, 6.848, -9.796], [1.941, 6.757, -9.738], [1.945, 1.45, -9.702], [5.814, 1.449, -9.662], [3.901, 5.432, -9.727], [7.718, 5.432, -9.728], [3.929, 11.014, -9.521], [7.7, 11.012, -9.524], [1.94, 8.17, -7.789], [5.809, 8.189, -7.796], [5.811, 2.759, -7.697], [1.941, 2.787, -7.706], [3.887, 4.118, -7.756], [7.734, 4.119, -7.755], [3.867, 9.553, -7.705], [0.014, 9.553, -7.705], [0.004, -0.003, -5.777], [5.807, 6.843, -5.837], [0.005, 5.481, -5.795], [5.807, 1.357, -5.803], [3.869, -0.003, -5.777], [1.938, 6.843, -5.824], [3.871, 5.481, -5.796], [1.937, 1.368, -5.821], [1.935, 2.736, -3.869], [0.0, 9.576, -3.869], [1.935, 8.208, -3.869], [0.0, 4.104, -3.869], [5.804, 2.736, -3.869], [3.869, 9.576, -3.869], [5.804, 8.208, -3.869], [3.869, 4.104, -3.869], [3.869, 5.472, -1.935], [1.935, 1.368, -1.935], [3.869, 10.944, -1.935], [1.935, 6.84, -1.935], [0.0, 5.472, -1.935], [5.804, 1.368, -1.935], [0.0, 10.944, -1.935], [5.804, 6.84, -1.935], [5.804, 8.208, 0.0], [3.869, 4.104, 0.0], [5.804, 2.736, 0.0], [3.869, 9.576, 0.0], [1.935, 8.208, 0.0], [0.0, 4.104, 0.0], [1.935, 2.736, 0.0], [0.0, 9.576, 0.0], [0.0, 0.0, 1.935], [5.804, 6.84, 1.935], [0.0, 5.472, 1.935], [5.804, 1.368, 1.935], [3.869, 0.0, 1.935], [1.935, 6.84, 1.935], [3.869, 5.472, 1.935], [1.935, 1.368, 1.935], [1.935, 2.736, 3.869], [0.0, 9.576, 3.869], [1.935, 8.208, 3.869], [0.0, 4.104, 3.869], [5.804, 2.736, 3.869], [3.869, 9.576, 3.869], [5.804, 8.208, 3.869], [3.869, 4.104, 3.869], [3.868, 5.464, 5.78], [1.931, 1.366, 5.834], [3.867, 0.004, 5.798], [1.932, 6.825, 5.8], [-0.005, 5.464, 5.779], [5.801, 1.367, 5.822], [-0.006, 0.004, 5.799], [5.801, 6.835, 5.818], [3.871, 4.074, 7.704], [7.724, 4.074, 7.704], [3.853, 9.581, 7.754], [0.005, 9.581, 7.755], [5.798, 8.248, 7.705], [1.929, 8.223, 7.696], [1.928, 2.709, 7.793], [5.797, 2.69, 7.79], [3.813, 5.529, 9.524], [0.042, 5.529, 9.525], [3.834, 10.893, 9.725], [0.015, 10.894, 9.727], [1.928, 6.91, 9.656], [5.796, 6.903, 9.696], [5.794, 1.274, 9.736], [1.925, 1.362, 9.787], [7.701, 4.038, 11.368], [3.889, 4.041, 11.369], [5.794, 8.429, 11.661], [1.925, 8.134, 11.714], [5.793, 2.535, 11.744], [3.79, 9.696, 11.784], [0.059, 9.696, 11.786], [1.927, 2.7, 11.795], [5.799, 5.618, 11.972], [7.68, 7.669, 13.87], [3.909, 7.668, 13.871], [3.863, 0.272, 13.953], [7.725, 3.948, 13.962], [-0.009, 0.273, 13.955], [3.864, 3.952, 13.963], [1.927, 2.105, 14.278], [1.926, 5.815, 14.327], [5.794, 2.1, 14.336], [1.926, 9.429, 14.539], [5.797, 5.762, 14.555], [5.795, 9.445, 14.588], [1.93, 3.943, 15.996], [1.929, 7.562, 16.016], [1.931, 0.336, 16.054], [5.799, 3.902, 16.063], [5.798, 7.595, 16.09], [5.799, 0.351, 16.091], [0.008, 9.419, 16.797], [-0.001, 5.77, 16.797], [3.86, 5.77, 16.797], [3.85, 9.42, 16.798], [0.017, 2.13, 16.825], [3.844, 2.13, 16.825], [1.929, 2.127, 18.871], [5.798, 2.125, 18.86], [1.928, 5.765, 18.853], [5.798, 5.765, 18.85], [1.927, 9.419, 18.862], [5.796, 9.423, 18.856], [-0.0, 0.302, 18.882], [3.863, 0.303, 18.882], [-0.002, 3.95, 18.881], [3.865, 3.95, 18.882], [-0.0, 7.592, 18.875], [3.863, 7.592, 18.876], [1.932, 0.294, 20.95], [5.801, 0.296, 20.943], [1.932, 3.949, 20.952], [5.801, 3.947, 20.945], [1.932, 7.591, 20.946], [5.801, 7.592, 20.939], [-0.003, 2.12, 21.632], [3.868, 2.12, 21.632], [-0.004, 5.77, 21.63], [3.869, 5.77, 21.63], [-0.003, 9.415, 21.63], [3.868, 9.415, 21.63], [-0.001, 0.294, 23.194], [3.87, 0.294, 23.194], [-0.001, 3.945, 23.193], [3.87, 3.945, 23.193], [-0.002, 7.593, 23.194], [3.871, 7.593, 23.194], [5.803, 2.119, 23.875], [1.933, 2.117, 23.869], [5.803, 5.77, 23.874], [1.933, 5.771, 23.866], [5.803, 9.414, 23.88], [1.933, 9.413, 23.872], [0.0, 2.124, 25.935], [3.863, 2.123, 25.935], [-0.001, 5.771, 25.935], [3.865, 5.771, 25.935], [-0.0, 9.413, 25.94], [3.864, 9.413, 25.94], [5.806, 0.3, 25.96], [1.936, 0.296, 25.954], [5.806, 3.946, 25.958], [1.937, 3.949, 25.947], [5.806, 7.586, 25.966], [1.937, 7.586, 25.963]]}, "structure_relaxed_in_r2scan": {"lattice_angstrom": [[7.738, 0.0, 0.0], [0.0, 10.944, 0.0], [-3.891, -3.666, 44.941]], "species": ["Hf", "Hf", "Hf", "Hf", "Hf", "Hf", "Si", "Si", "Si", "Si", "Si", "Si", "Si", "Si", "Si", "Si", "Si", "Si", "Hf", "Hf", "Hf", "Hf", "Hf", "Hf", "Hf", "Al", "P", "P", "Al", "Al", "Al", "P", "P", "P", "P", "P", "P", "Al", "Al", "Al", "Al", "Al", "Al", "Al", "Al", "P", "P", "P", "P", "Al", "P", "Al", "P", "Al", "P", "Al", "P", "Al", "P", "Al", "P", "Al", "P", "Al", "P", "Al", "P", "Al", "P", "Al", "P", "Al", "P", "Al", "P", "Al", "P", "Al", "P", "Al", "P", "Al", "P", "Al", "P", "Al", "P", "Al", "P", "Al", "P", "Al", "P", "Al", "P", "Al", "P", "Al", "P", "Al", "P", "Al", "P", "Al", "P", "P", "P", "P", "P", "Al", "Al", "Al", "Al", "Al", "Al", "Al", "Al", "P", "P", "P", "P", "P", "P", "Al", "Al", "Al", "P", "P", "Al", "Hf", "Hf", "Hf", "Hf", "Hf", "Hf", "Hf", "Si", "Si", "Si", "Si", "Si", "Si", "Si", "Si", "Si", "Si", "Si", "Si", "Hf", "Hf", "Hf", "Hf", "Hf", "Hf", "Si", "Si", "Si", "Si", "Si", "Si", "Si", "Si", "Si", "Si", "Si", "Si", "Hf", "Hf", "Hf", "Hf", "Hf", "Hf", "Si", "Si", "Si", "Si", "Si", "Si", "Si", "Si", "Si", "Si", "Si", "Si", "Hf", "Hf", "Hf", "Hf", "Hf", "Hf", "Si", "Si", "Si", "Si", "Si", "Si", "Si", "Si", "Si", "Si", "Si", "Si"], "cartesian_positions_angstrom": [[3.904, 7.615, -16.873], [7.742, 7.615, -16.873], [7.743, 3.951, -16.828], [0.021, 0.298, -16.853], [3.886, 0.298, -16.854], [3.903, 3.951, -16.828], [1.954, 5.834, -16.08], [1.954, 2.132, -16.088], [1.954, 9.385, -16.094], [5.823, 5.848, -16.049], [5.823, 2.097, -16.046], [5.823, 9.425, -16.034], [1.953, 3.973, -14.541], [1.952, 0.301, -14.553], [5.822, 3.961, -14.537], [1.953, 7.586, -14.359], [5.822, 0.331, -14.338], [5.822, 7.583, -14.27], [0.036, 9.411, -13.969], [3.88, 5.783, -13.932], [3.869, 9.412, -13.968], [0.026, 5.783, -13.932], [0.048, 2.181, -13.854], [3.856, 2.18, -13.854], [1.948, 11.062, -11.948], [5.818, 8.144, -11.816], [3.94, 4.245, -11.773], [7.701, 4.245, -11.773], [1.948, 7.936, -11.796], [5.821, 2.708, -11.69], [1.951, 2.938, -11.664], [0.046, 9.484, -11.347], [3.85, 9.484, -11.346], [5.815, 6.841, -9.789], [1.946, 6.767, -9.724], [1.948, 1.457, -9.667], [5.817, 1.46, -9.653], [3.902, 5.44, -9.732], [7.728, 5.44, -9.732], [3.929, 11.023, -9.562], [7.704, 11.022, -9.562], [1.943, 8.186, -7.808], [5.812, 8.195, -7.819], [5.812, 2.764, -7.702], [1.942, 2.79, -7.699], [3.886, 4.128, -7.744], [7.737, 4.129, -7.744], [3.873, 9.571, -7.717], [0.013, 9.571, -7.717], [0.004, -0.003, -5.794], [5.808, 6.859, -5.833], [0.006, 5.49, -5.806], [5.808, 1.363, -5.793], [3.873, -0.003, -5.795], [1.939, 6.859, -5.822], [3.872, 5.49, -5.806], [1.939, 1.37, -5.805], [1.935, 2.736, -3.869], [0.0, 9.576, -3.869], [1.935, 8.208, -3.869], [0.0, 4.104, -3.869], [5.804, 2.736, -3.869], [3.869, 9.576, -3.869], [5.804, 8.208, -3.869], [3.869, 4.104, -3.869], [3.869, 5.472, -1.935], [1.935, 1.368, -1.935], [3.869, 10.944, -1.935], [1.935, 6.84, -1.935], [0.0, 5.472, -1.935], [5.804, 1.368, -1.935], [0.0, 10.944, -1.935], [5.804, 6.84, -1.935], [5.804, 8.208, 0.0], [3.869, 4.104, 0.0], [5.804, 2.736, 0.0], [3.869, 9.576, 0.0], [1.935, 8.208, 0.0], [0.0, 4.104, 0.0], [1.935, 2.736, 0.0], [0.0, 9.576, 0.0], [0.0, 0.0, 1.935], [5.804, 6.84, 1.935], [0.0, 5.472, 1.935], [5.804, 1.368, 1.935], [3.869, 0.0, 1.935], [1.935, 6.84, 1.935], [3.869, 5.472, 1.935], [1.935, 1.368, 1.935], [1.935, 2.736, 3.869], [0.0, 9.576, 3.869], [1.935, 8.208, 3.869], [0.0, 4.104, 3.869], [5.804, 2.736, 3.869], [3.869, 9.576, 3.869], [5.804, 8.208, 3.869], [3.869, 4.104, 3.869], [3.868, 5.468, 5.791], [1.933, 1.384, 5.829], [3.868, 0.018, 5.802], [1.933, 6.832, 5.788], [-0.002, 5.468, 5.791], [5.802, 1.384, 5.817], [-0.003, 0.018, 5.802], [5.802, 6.838, 5.801], [3.871, 4.094, 7.708], [7.73, 4.094, 7.708], [3.857, 9.597, 7.735], [0.006, 9.597, 7.735], [5.801, 8.26, 7.69], [1.931, 8.234, 7.692], [1.932, 2.72, 7.811], [5.801, 2.711, 7.8], [3.818, 5.548, 9.547], [0.043, 5.548, 9.547], [3.843, 10.906, 9.72], [0.017, 10.906, 9.721], [1.93, 6.926, 9.637], [5.8, 6.923, 9.65], [5.799, 1.287, 9.711], [1.93, 1.362, 9.777], [7.702, 4.006, 11.325], [3.895, 4.006, 11.325], [5.798, 8.399, 11.645], [1.929, 8.168, 11.671], [5.799, 2.465, 11.772], [3.809, 9.704, 11.752], [0.049, 9.704, 11.753], [1.929, 2.668, 11.798], [5.798, 5.582, 11.926], [7.703, 7.636, 13.827], [3.895, 7.636, 13.827], [3.872, 0.296, 13.906], [7.712, 3.923, 13.94], [-0.012, 0.296, 13.906], [3.886, 3.923, 13.94], [1.93, 2.096, 14.245], [1.93, 5.784, 14.312], [5.799, 2.097, 14.329], [1.93, 9.418, 14.506], [5.799, 5.757, 14.527], [5.799, 9.429, 14.513], [1.93, 3.937, 16.001], [1.93, 7.555, 16.013], [1.93, 0.356, 16.021], [5.8, 3.896, 16.064], [5.8, 7.588, 16.057], [5.799, 0.344, 16.052], [0.009, 9.407, 16.788], [-0.003, 5.754, 16.812], [3.864, 5.754, 16.812], [3.852, 9.406, 16.788], [0.012, 2.126, 16.83], [3.848, 2.126, 16.83], [1.931, 2.129, 18.866], [5.8, 2.128, 18.865], [1.931, 5.767, 18.862], [5.8, 5.762, 18.861], [1.931, 9.421, 18.854], [5.8, 9.426, 18.856], [-0.003, 0.288, 18.868], [3.865, 0.288, 18.868], [-0.002, 3.949, 18.884], [3.865, 3.949, 18.884], [0.002, 7.589, 18.864], [3.861, 7.589, 18.864], [1.932, 0.295, 20.964], [5.801, 0.294, 20.967], [1.932, 3.948, 20.975], [5.801, 3.943, 20.975], [1.932, 7.596, 20.961], [5.801, 7.594, 20.961], [-0.003, 2.117, 21.646], [3.867, 2.117, 21.646], [-0.003, 5.773, 21.649], [3.867, 5.773, 21.649], [-0.003, 9.417, 21.642], [3.866, 9.417, 21.642], [-0.002, 0.294, 23.244], [3.866, 0.294, 23.244], [-0.003, 3.943, 23.237], [3.867, 3.943, 23.237], [-0.003, 7.598, 23.241], [3.867, 7.598, 23.241], [5.801, 2.113, 23.922], [1.932, 2.114, 23.923], [5.801, 5.772, 23.911], [1.932, 5.778, 23.914], [5.801, 9.418, 23.929], [1.932, 9.418, 23.931], [-0.002, 2.108, 26.025], [3.866, 2.108, 26.025], [-0.002, 5.775, 26.009], [3.866, 5.775, 26.009], [0.002, 9.41, 26.029], [3.861, 9.41, 26.029], [5.802, 0.306, 26.037], [1.933, 0.303, 26.04], [5.802, 3.951, 26.025], [1.932, 3.949, 26.023], [5.802, 7.587, 26.029], [1.933, 7.59, 26.032]]}}, {"contact_face": "(110)", "contact_strains_percent": [2.9, 0.1], "area_angstrom2": 84.7, "formula": "Al49Hf24P53Si38", "electron_barrier_eV": 0.93, "hole_barrier_eV": 1.33, "interface_energy_J_per_m2": 1.04, "rough_electron_barriers_at_the_semiconductors_upper_and_lower_faces_from_the_field_in_its_middle_eV": [0.83, 1.03], "k_mesh": [4, 2, 1], "largest_force_eV_per_angstrom": 0.053, "relaxation_settled": true, "thickest_mixed_layer_angstrom": 0.0, "contact_atoms": 62, "contact_atoms_over_3.6_angstrom_from_the_semiconductors": 37, "structure_from_the_learned_potential": {"lattice_angstrom": [[7.738, 0.0, 0.0], [0.0, 10.944, 0.0], [0.01, -0.28, 37.175]], "species": ["Si", "Si", "Si", "Si", "Si", "Si", "Si", "Si", "Si", "Hf", "Hf", "Hf", "Hf", "Hf", "Hf", "Si", "Si", "P", "P", "P", "Al", "P", "Al", "Al", "P", "Al", "P", "Al", "Al", "Al", "P", "P", "P", "Al", "Al", "Al", "Al", "P", "Al", "P", "P", "P", "Al", "P", "Al", "P", "Al", "P", "Al", "P", "Al", "P", "Al", "P", "Al", "P", "Al", "P", "Al", "P", "Al", "P", "Al", "P", "Al", "P", "Al", "P", "Al", "P", "Al", "P", "Al", "P", "Al", "P", "Al", "P", "Al", "P", "Al", "P", "Al", "P", "Al", "P", "Al", "P", "Al", "P", "Al", "P", "Al", "P", "Al", "P", "Al", "P", "P", "P", "P", "Al", "P", "Al", "Al", "Al", "P", "Al", "Al", "Al", "Al", "P", "P", "P", "P", "P", "Al", "P", "P", "Hf", "Hf", "Hf", "Hf", "Hf", "Hf", "Si", "Si", "Si", "Si", "Si", "Si", "Si", "Si", "Si", "Si", "Si", "Si", "Hf", "Hf", "Hf", "Hf", "Hf", "Hf", "Si", "Si", "Si", "Si", "Si", "Si", "Si", "Si", "Si", "Si", "Si", "Si", "Hf", "Hf", "Hf", "Hf", "Hf", "Hf", "Si", "Si", "Si"], "cartesian_positions_angstrom": [[7.102, 5.935, -15.93], [7.141, 2.256, -15.897], [7.167, 9.554, -15.877], [5.607, 7.747, -15.569], [5.631, 0.435, -15.506], [5.597, 4.074, -15.506], [2.668, 5.889, -14.906], [2.675, 2.323, -14.874], [2.706, 9.568, -14.825], [0.541, 4.151, -14.364], [0.612, 7.713, -14.281], [0.579, 0.428, -14.233], [5.241, 5.919, -13.682], [5.274, 9.529, -13.64], [5.221, 2.265, -13.629], [3.233, 7.652, -13.357], [3.218, 0.333, -13.044], [7.676, 2.372, -12.566], [7.58, 5.855, -12.458], [7.628, 9.712, -12.033], [2.332, 2.426, -11.973], [4.158, 4.152, -11.894], [6.196, 7.734, -11.687], [1.758, 8.209, -11.478], [3.712, 9.674, -11.484], [6.286, 3.307, -10.89], [1.961, 1.462, -9.764], [0.032, 10.977, -9.831], [7.543, 5.398, -9.808], [3.881, 5.422, -9.78], [1.85, 6.704, -9.676], [5.836, 1.362, -9.612], [5.721, 6.9, -9.579], [3.865, 11.024, -9.566], [1.927, 8.143, -7.756], [1.919, 2.771, -7.766], [5.841, 2.712, -7.666], [0.036, 9.588, -7.855], [5.799, 8.278, -7.69], [3.893, 4.09, -7.794], [7.734, 4.127, -7.728], [3.832, 9.58, -7.704], [0.016, -0.019, -5.841], [5.816, 6.849, -5.802], [0.01, 5.471, -5.799], [5.805, 1.33, -5.766], [3.844, 0.008, -5.78], [1.944, 6.831, -5.795], [3.882, 5.467, -5.828], [1.926, 1.386, -5.828], [1.935, 2.736, -3.869], [0.0, 9.576, -3.869], [1.935, 8.208, -3.869], [0.0, 4.104, -3.869], [5.804, 2.736, -3.869], [3.869, 9.576, -3.869], [5.804, 8.208, -3.869], [3.869, 4.104, -3.869], [3.869, 5.472, -1.935], [1.935, 1.368, -1.935], [3.869, 10.944, -1.935], [1.935, 6.84, -1.935], [0.0, 5.472, -1.935], [5.804, 1.368, -1.935], [0.0, 10.944, -1.935], [5.804, 6.84, -1.935], [5.804, 8.208, 0.0], [3.869, 4.104, 0.0], [5.804, 2.736, 0.0], [3.869, 9.576, 0.0], [1.935, 8.208, 0.0], [0.0, 4.104, 0.0], [1.935, 2.736, 0.0], [0.0, 9.576, 0.0], [0.0, 0.0, 1.935], [5.804, 6.84, 1.935], [0.0, 5.472, 1.935], [5.804, 1.368, 1.935], [3.869, 0.0, 1.935], [1.935, 6.84, 1.935], [3.869, 5.472, 1.935], [1.935, 1.368, 1.935], [1.935, 2.736, 3.869], [0.0, 9.576, 3.869], [1.935, 8.208, 3.869], [0.0, 4.104, 3.869], [5.804, 2.736, 3.869], [3.869, 9.576, 3.869], [5.804, 8.208, 3.869], [3.869, 4.104, 3.869], [3.878, 5.464, 5.79], [1.914, 1.38, 5.855], [3.86, 0.053, 5.743], [1.936, 6.84, 5.778], [0.005, 5.441, 5.823], [5.799, 1.379, 5.828], [-0.019, 0.015, 5.803], [5.816, 6.84, 5.839], [3.87, 4.01, 7.669], [0.003, 3.965, 7.733], [3.891, 9.683, 7.667], [1.918, 8.38, 7.582], [7.679, 9.653, 7.784], [5.759, 8.232, 7.778], [5.796, 2.658, 7.837], [1.958, 2.63, 7.923], [1.865, 6.809, 9.268], [7.638, 5.517, 9.456], [3.782, 5.448, 9.499], [3.908, 11.022, 9.621], [0.078, 11.015, 9.742], [5.697, 6.833, 9.699], [1.998, 1.394, 10.033], [5.878, 1.54, 10.041], [4.126, 9.295, 11.181], [3.383, 4.057, 11.32], [1.245, 7.499, 11.362], [0.059, 9.536, 11.704], [7.741, 5.411, 11.867], [5.677, 3.813, 12.3], [5.873, 7.577, 12.293], [5.68, 10.986, 12.303], [2.532, 2.085, 12.897], [2.572, 5.613, 13.18], [2.584, 9.239, 13.176], [0.529, 11.129, 13.522], [0.503, 3.773, 13.581], [0.513, 7.46, 13.838], [5.361, 1.984, 14.14], [5.352, 5.626, 14.207], [5.379, 9.297, 14.324], [3.798, 11.15, 14.524], [3.895, 7.46, 14.602], [3.811, 3.773, 14.612], [0.971, 1.985, 15.306], [0.925, 9.347, 15.335], [0.925, 5.582, 15.344], [6.578, 3.79, 15.809], [6.568, 7.437, 15.876], [6.591, 11.143, 15.815], [3.474, 5.623, 16.564], [3.466, 9.308, 16.56], [3.485, 1.969, 16.567], [1.386, 3.77, 17.083], [1.4, 7.46, 17.101], [1.384, 11.132, 17.09], [6.216, 5.617, 17.782], [6.226, 9.298, 17.778], [6.235, 1.986, 17.775], [4.7, 3.794, 18.129], [4.697, 7.467, 18.129], [4.708, 11.108, 18.134], [1.822, 5.641, 18.809], [1.833, 9.289, 18.823], [1.83, 1.981, 18.834], [7.481, 3.805, 19.324], [7.477, 7.471, 19.316], [7.484, 11.1, 19.336], [4.359, 5.622, 20.057], [4.349, 9.297, 20.084], [4.366, 1.977, 20.086], [2.259, 3.785, 20.582], [2.262, 7.428, 20.596], [2.251, 11.14, 20.639]]}, "structure_relaxed_in_r2scan": {"lattice_angstrom": [[7.738, 0.0, 0.0], [0.0, 10.944, 0.0], [0.025, -0.29, 37.22]], "species": ["Si", "Si", "Si", "Si", "Si", "Si", "Si", "Si", "Si", "Hf", "Hf", "Hf", "Hf", "Hf", "Hf", "Si", "Si", "P", "P", "P", "Al", "P", "Al", "Al", "P", "Al", "P", "Al", "Al", "Al", "P", "P", "P", "Al", "Al", "Al", "Al", "P", "Al", "P", "P", "P", "Al", "P", "Al", "P", "Al", "P", "Al", "P", "Al", "P", "Al", "P", "Al", "P", "Al", "P", "Al", "P", "Al", "P", "Al", "P", "Al", "P", "Al", "P", "Al", "P", "Al", "P", "Al", "P", "Al", "P", "Al", "P", "Al", "P", "Al", "P", "Al", "P", "Al", "P", "Al", "P", "Al", "P", "Al", "P", "Al", "P", "Al", "P", "Al", "P", "P", "P", "P", "Al", "P", "Al", "Al", "Al", "P", "Al", "Al", "Al", "Al", "P", "P", "P", "P", "P", "Al", "P", "P", "Hf", "Hf", "Hf", "Hf", "Hf", "Hf", "Si", "Si", "Si", "Si", "Si", "Si", "Si", "Si", "Si", "Si", "Si", "Si", "Hf", "Hf", "Hf", "Hf", "Hf", "Hf", "Si", "Si", "Si", "Si", "Si", "Si", "Si", "Si", "Si", "Si", "Si", "Si", "Hf", "Hf", "Hf", "Hf", "Hf", "Hf", "Si", "Si", "Si"], "cartesian_positions_angstrom": [[7.082, 5.934, -15.952], [7.112, 2.263, -15.914], [7.16, 9.571, -15.908], [5.613, 7.765, -15.591], [5.629, 0.436, -15.512], [5.595, 4.084, -15.524], [2.655, 5.89, -14.926], [2.654, 2.344, -14.87], [2.693, 9.588, -14.821], [0.513, 4.155, -14.382], [0.602, 7.723, -14.311], [0.562, 0.427, -14.276], [5.249, 5.935, -13.702], [5.251, 9.526, -13.638], [5.199, 2.272, -13.625], [3.231, 7.643, -13.338], [3.205, 0.349, -13.044], [7.683, 2.389, -12.575], [7.594, 5.886, -12.474], [7.614, 9.694, -12.032], [2.339, 2.449, -11.977], [4.194, 4.163, -11.872], [6.214, 7.715, -11.671], [1.705, 8.152, -11.493], [3.671, 9.652, -11.497], [6.281, 3.297, -10.89], [1.965, 1.471, -9.765], [0.043, 10.98, -9.831], [7.546, 5.337, -9.796], [3.898, 5.434, -9.784], [1.845, 6.682, -9.674], [5.834, 1.348, -9.608], [5.745, 6.888, -9.566], [3.856, 11.022, -9.578], [1.931, 8.137, -7.771], [1.926, 2.771, -7.763], [5.848, 2.704, -7.666], [0.046, 9.592, -7.852], [5.81, 8.28, -7.699], [3.903, 4.092, -7.799], [7.741, 4.122, -7.704], [3.834, 9.572, -7.718], [0.024, -0.017, -5.846], [5.816, 6.854, -5.801], [0.011, 5.475, -5.795], [5.806, 1.328, -5.763], [3.846, -0.0, -5.793], [1.946, 6.834, -5.799], [3.884, 5.465, -5.838], [1.934, 1.385, -5.824], [1.935, 2.736, -3.869], [0.0, 9.576, -3.869], [1.935, 8.208, -3.869], [0.0, 4.104, -3.869], [5.804, 2.736, -3.869], [3.869, 9.576, -3.869], [5.804, 8.208, -3.869], [3.869, 4.104, -3.869], [3.869, 5.472, -1.935], [1.935, 1.368, -1.935], [3.869, 10.944, -1.935], [1.935, 6.84, -1.935], [0.0, 5.472, -1.935], [5.804, 1.368, -1.935], [0.0, 10.944, -1.935], [5.804, 6.84, -1.935], [5.804, 8.208, 0.0], [3.869, 4.104, 0.0], [5.804, 2.736, 0.0], [3.869, 9.576, 0.0], [1.935, 8.208, 0.0], [0.0, 4.104, 0.0], [1.935, 2.736, 0.0], [0.0, 9.576, 0.0], [0.0, 0.0, 1.935], [5.804, 6.84, 1.935], [0.0, 5.472, 1.935], [5.804, 1.368, 1.935], [3.869, 0.0, 1.935], [1.935, 6.84, 1.935], [3.869, 5.472, 1.935], [1.935, 1.368, 1.935], [1.935, 2.736, 3.869], [0.0, 9.576, 3.869], [1.935, 8.208, 3.869], [0.0, 4.104, 3.869], [5.804, 2.736, 3.869], [3.869, 9.576, 3.869], [5.804, 8.208, 3.869], [3.869, 4.104, 3.869], [3.88, 5.47, 5.789], [1.913, 1.386, 5.859], [3.859, 0.054, 5.741], [1.932, 6.846, 5.779], [0.002, 5.441, 5.828], [5.798, 1.385, 5.828], [-0.02, 0.017, 5.808], [5.818, 6.847, 5.838], [3.871, 4.016, 7.66], [0.007, 3.967, 7.74], [3.884, 9.686, 7.664], [1.91, 8.388, 7.588], [7.672, 9.667, 7.801], [5.753, 8.237, 7.778], [5.794, 2.665, 7.839], [1.966, 2.631, 7.929], [1.853, 6.81, 9.259], [7.63, 5.528, 9.453], [3.766, 5.454, 9.49], [3.891, 11.013, 9.629], [0.075, 11.022, 9.774], [5.684, 6.827, 9.683], [1.998, 1.407, 10.041], [5.86, 1.54, 10.041], [4.144, 9.278, 11.149], [3.409, 4.083, 11.315], [1.308, 7.472, 11.369], [0.085, 9.507, 11.729], [7.748, 5.422, 11.869], [5.697, 3.838, 12.322], [5.898, 7.572, 12.279], [5.715, 10.956, 12.282], [2.505, 2.095, 12.906], [2.552, 5.601, 13.205], [2.593, 9.234, 13.17], [0.535, 11.134, 13.528], [0.512, 3.764, 13.588], [0.515, 7.468, 13.843], [5.397, 1.973, 14.117], [5.356, 5.642, 14.23], [5.36, 9.282, 14.321], [3.825, 11.146, 14.51], [3.882, 7.46, 14.599], [3.869, 3.773, 14.599], [0.96, 1.99, 15.303], [0.924, 9.342, 15.324], [0.918, 5.59, 15.343], [6.574, 3.795, 15.806], [6.552, 7.452, 15.884], [6.58, 11.123, 15.818], [3.476, 5.614, 16.56], [3.467, 9.307, 16.56], [3.471, 1.968, 16.556], [1.383, 3.785, 17.096], [1.396, 7.453, 17.107], [1.387, 11.12, 17.099], [6.202, 5.616, 17.79], [6.226, 9.299, 17.798], [6.215, 1.984, 17.783], [4.713, 3.794, 18.144], [4.715, 7.463, 18.136], [4.713, 11.11, 18.144], [1.829, 5.648, 18.824], [1.846, 9.291, 18.852], [1.84, 1.981, 18.837], [7.487, 3.807, 19.344], [7.488, 7.468, 19.338], [7.477, 11.106, 19.359], [4.36, 5.621, 20.084], [4.364, 9.296, 20.109], [4.363, 1.972, 20.125], [2.267, 3.779, 20.608], [2.28, 7.429, 20.627], [2.256, 11.127, 20.677]]}}, {"contact_face": "(021)", "contact_strains_percent": [-0.2, -5.1], "area_angstrom2": 84.7, "formula": "Al45Hf30P50Si48", "electron_barrier_eV": 0.52, "hole_barrier_eV": 1.74, "interface_energy_J_per_m2": 0.91, "rough_electron_barriers_at_the_semiconductors_upper_and_lower_faces_from_the_field_in_its_middle_eV": [0.42, 0.61], "k_mesh": [4, 4, 1], "largest_force_eV_per_angstrom": 0.133, "relaxation_settled": true, "thickest_mixed_layer_angstrom": 0.0, "contact_atoms": 78, "contact_atoms_over_3.6_angstrom_from_the_semiconductors": 52, "structure_from_the_learned_potential": {"lattice_angstrom": [[7.738, 5.472, 0.0], [-7.738, 5.472, 0.0], [2.471, -0.587, 37.613]], "species": ["Si", "Si", "Si", "Si", "Si", "Si", "Si", "Si", "Si", "Si", "Si", "Si", "Hf", "Hf", "Hf", "Hf", "Hf", "Hf", "P", "P", "P", "Al", "P", "P", "P", "Al", "Al", "Al", "Al", "Al", "Al", "P", "Al", "P", "P", "P", "Al", "P", "Al", "P", "Al", "P", "Al", "P", "Al", "P", "Al", "P", "Al", "P", "Al", "P", "Al", "P", "Al", "P", "Al", "P", "Al", "P", "Al", "P", "Al", "P", "Al", "P", "Al", "P", "Al", "P", "Al", "P", "Al", "P", "Al", "P", "Al", "P", "Al", "P", "Al", "P", "Al", "P", "Al", "P", "Al", "P", "Al", "P", "Al", "P", "P", "P", "P", "P", "Al", "Al", "Al", "Al", "Al", "Al", "Al", "Al", "P", "P", "P", "P", "P", "P", "P", "Al", "P", "Hf", "Hf", "Hf", "Hf", "Hf", "Hf", "Si", "Si", "Si", "Si", "Si", "Si", "Si", "Si", "Si", "Si", "Si", "Si", "Hf", "Hf", "Hf", "Hf", "Hf", "Hf", "Si", "Si", "Si", "Si", "Si", "Si", "Si", "Si", "Si", "Si", "Si", "Si", "Hf", "Hf", "Hf", "Hf", "Hf", "Hf", "Si", "Si", "Si", "Si", "Si", "Si", "Si", "Si", "Si", "Si", "Si", "Si", "Hf", "Hf", "Hf", "Hf", "Hf", "Hf"], "cartesian_positions_angstrom": [[-1.101, 5.896, -14.504], [-1.098, 2.104, -14.464], [-1.098, 9.463, -14.355], [1.945, 9.473, -14.068], [2.029, 2.189, -14.033], [2.021, 5.756, -13.98], [-3.539, 4.022, -13.292], [-0.323, 4.043, -13.183], [-3.582, 7.636, -13.021], [4.101, 5.775, -12.89], [-0.28, 7.626, -12.933], [7.423, 5.794, -12.83], [2.289, 7.698, -12.157], [-5.438, 5.804, -12.164], [2.289, 3.841, -11.991], [-2.096, 2.278, -11.963], [-2.074, 5.761, -11.974], [-2.061, 9.381, -11.777], [-3.88, 3.98, -11.022], [-0.196, 3.892, -11.023], [1.935, 1.666, -9.915], [0.072, 10.941, -9.905], [-1.925, 7.209, -9.774], [1.988, 6.779, -9.719], [5.752, 6.589, -9.663], [3.806, 5.173, -9.734], [-0.054, 5.694, -9.49], [-3.862, 5.831, -9.433], [-1.958, 2.649, -7.786], [1.967, 8.199, -7.79], [1.901, 2.768, -7.752], [0.085, 9.629, -7.836], [-1.898, 8.325, -7.678], [-3.843, 4.134, -7.756], [-0.067, 4.104, -7.718], [3.84, 4.084, -7.644], [-3.858, 5.481, -5.788], [1.931, 6.859, -5.825], [0.015, -0.014, -5.827], [-1.916, 6.853, -5.82], [0.001, 5.475, -5.778], [-1.934, 1.355, -5.807], [3.853, 5.49, -5.769], [1.929, 1.367, -5.836], [-1.935, 8.208, -3.869], [-3.869, 4.104, -3.869], [1.935, 2.736, -3.869], [0.0, 9.576, -3.869], [1.935, 8.208, -3.869], [0.0, 4.104, -3.869], [-1.935, 2.736, -3.869], [3.869, 4.104, -3.869], [-7.738, 5.472, -1.935], [-1.935, 6.84, -1.935], [3.869, 5.472, -1.935], [1.935, 1.368, -1.935], [-3.869, 5.472, -1.935], [1.935, 6.84, -1.935], [0.0, 5.472, -1.935], [-1.935, 1.368, -1.935], [1.935, 2.736, 0.0], [0.0, 9.576, 0.0], [-1.935, 2.736, 0.0], [3.869, 4.104, 0.0], [-1.935, 8.208, 0.0], [-3.869, 4.104, 0.0], [1.935, 8.208, 0.0], [0.0, 4.104, 0.0], [3.869, 5.472, 1.935], [1.935, 1.368, 1.935], [0.0, 5.472, 1.935], [-1.935, 1.368, 1.935], [-7.738, 5.472, 1.935], [-1.935, 6.84, 1.935], [-3.869, 5.472, 1.935], [1.935, 6.84, 1.935], [-1.935, 2.736, 3.869], [3.869, 4.104, 3.869], [1.935, 8.208, 3.869], [0.0, 4.104, 3.869], [1.935, 2.736, 3.869], [0.0, 9.576, 3.869], [-1.935, 8.208, 3.869], [-3.869, 4.104, 3.869], [-0.012, 5.46, 5.772], [-1.938, 1.356, 5.831], [-3.848, 5.493, 5.767], [1.91, 6.826, 5.794], [3.853, 5.474, 5.794], [-5.794, 6.85, 5.861], [-0.005, 0.007, 5.79], [-1.926, 6.861, 5.836], [-3.839, 4.009, 7.6], [0.001, 4.062, 7.699], [-0.041, 9.603, 7.741], [3.862, 4.158, 7.783], [1.904, 8.26, 7.667], [-2.0, 8.229, 7.784], [1.964, 2.743, 7.818], [-1.894, 2.667, 7.804], [-0.034, 5.782, 9.278], [-3.923, 5.202, 9.559], [3.898, 5.712, 9.566], [0.021, 10.94, 9.678], [1.947, 7.005, 9.607], [-2.15, 6.814, 9.683], [-5.737, 6.81, 9.845], [-1.814, 1.508, 9.965], [0.022, 9.066, 11.274], [0.065, 4.89, 11.395], [-4.174, 3.706, 11.491], [-4.176, 7.167, 11.679], [3.473, 5.101, 11.803], [-1.726, 3.264, 12.292], [-1.517, 7.077, 12.31], [6.039, 5.304, 12.329], [1.704, 7.126, 12.342], [-6.057, 5.193, 12.562], [1.692, 3.464, 12.702], [-3.414, 5.232, 13.163], [4.371, 3.406, 13.291], [4.24, 7.008, 13.374], [-0.14, 1.567, 13.441], [-0.254, 8.931, 13.608], [-0.322, 5.204, 13.655], [1.922, 8.854, 14.475], [-5.795, 7.027, 14.478], [1.87, 5.295, 14.542], [-2.638, 3.387, 14.874], [-2.608, 7.054, 14.895], [5.102, 5.261, 14.912], [-0.031, 10.728, 15.56], [-0.008, 7.066, 15.578], [-0.03, 3.363, 15.57], [-4.419, 5.214, 15.809], [3.288, 7.057, 15.91], [3.301, 3.415, 15.834], [-1.814, 5.223, 16.545], [-1.835, 1.582, 16.568], [-1.819, 8.872, 16.551], [1.34, 5.207, 16.91], [1.387, 1.572, 16.878], [1.365, 8.905, 16.882], [3.508, 5.221, 17.824], [-4.204, 7.044, 17.798], [-4.224, 3.425, 17.828], [6.696, 5.238, 18.17], [-1.035, 7.054, 18.166], [-1.035, 3.402, 18.174], [-6.177, 5.231, 18.868], [1.564, 7.065, 18.857], [1.563, 3.388, 18.876], [-2.819, 5.229, 19.147], [4.901, 7.053, 19.154], [-2.833, 8.876, 19.13], [-0.22, 5.234, 19.866], [-0.238, 1.568, 19.881], [-0.242, 8.883, 19.864], [2.962, 5.235, 20.168], [-4.759, 7.036, 20.159], [2.967, 8.885, 20.185], [5.092, 5.211, 21.162], [-2.633, 7.073, 21.145], [-2.625, 3.405, 21.16], [0.542, 10.669, 21.465], [0.549, 7.101, 21.439], [0.532, 3.393, 21.462], [-4.572, 5.235, 22.139], [3.179, 7.047, 22.12], [3.175, 3.4, 22.073], [-1.246, 5.28, 22.446], [-1.257, 1.521, 22.481], [-1.248, 8.879, 22.523]]}, "structure_relaxed_in_r2scan": {"lattice_angstrom": [[7.738, 5.472, 0.0], [-7.738, 5.472, 0.0], [2.474, -0.592, 37.631]], "species": ["Si", "Si", "Si", "Si", "Si", "Si", "Si", "Si", "Si", "Si", "Si", "Si", "Hf", "Hf", "Hf", "Hf", "Hf", "Hf", "P", "P", "P", "Al", "P", "P", "P", "Al", "Al", "Al", "Al", "Al", "Al", "P", "Al", "P", "P", "P", "Al", "P", "Al", "P", "Al", "P", "Al", "P", "Al", "P", "Al", "P", "Al", "P", "Al", "P", "Al", "P", "Al", "P", "Al", "P", "Al", "P", "Al", "P", "Al", "P", "Al", "P", "Al", "P", "Al", "P", "Al", "P", "Al", "P", "Al", "P", "Al", "P", "Al", "P", "Al", "P", "Al", "P", "Al", "P", "Al", "P", "Al", "P", "Al", "P", "P", "P", "P", "P", "Al", "Al", "Al", "Al", "Al", "Al", "Al", "Al", "P", "P", "P", "P", "P", "P", "P", "Al", "P", "Hf", "Hf", "Hf", "Hf", "Hf", "Hf", "Si", "Si", "Si", "Si", "Si", "Si", "Si", "Si", "Si", "Si", "Si", "Si", "Hf", "Hf", "Hf", "Hf", "Hf", "Hf", "Si", "Si", "Si", "Si", "Si", "Si", "Si", "Si", "Si", "Si", "Si", "Si", "Hf", "Hf", "Hf", "Hf", "Hf", "Hf", "Si", "Si", "Si", "Si", "Si", "Si", "Si", "Si", "Si", "Si", "Si", "Si", "Hf", "Hf", "Hf", "Hf", "Hf", "Hf"], "cartesian_positions_angstrom": [[-1.094, 5.906, -14.493], [-1.098, 2.123, -14.466], [-1.079, 9.485, -14.35], [1.883, 9.484, -14.05], [2.031, 2.177, -14.062], [2.007, 5.81, -14.01], [-3.564, 4.029, -13.304], [-0.352, 4.038, -13.154], [-3.602, 7.661, -12.975], [4.07, 5.802, -12.88], [-0.271, 7.644, -12.916], [7.445, 5.836, -12.866], [2.272, 7.722, -12.134], [-5.45, 5.816, -12.146], [2.233, 3.865, -12.056], [-2.1, 2.29, -11.974], [-2.076, 5.748, -11.996], [-2.005, 9.449, -11.791], [-3.875, 3.976, -11.02], [-0.174, 3.86, -10.966], [1.931, 1.648, -9.886], [0.13, 10.894, -9.857], [-1.923, 7.243, -9.796], [1.978, 6.799, -9.701], [5.762, 6.502, -9.709], [3.761, 5.169, -9.751], [-0.065, 5.715, -9.518], [-3.85, 5.842, -9.46], [-1.95, 2.627, -7.842], [1.979, 8.207, -7.781], [1.893, 2.762, -7.752], [0.089, 9.614, -7.794], [-1.897, 8.313, -7.688], [-3.826, 4.142, -7.769], [-0.073, 4.107, -7.737], [3.836, 4.07, -7.652], [-3.858, 5.477, -5.8], [1.933, 6.854, -5.818], [0.01, -0.01, -5.827], [-1.919, 6.853, -5.814], [-0.003, 5.466, -5.796], [-1.936, 1.366, -5.821], [3.858, 5.486, -5.787], [1.928, 1.365, -5.824], [-1.935, 8.208, -3.869], [-3.869, 4.104, -3.869], [1.935, 2.736, -3.869], [0.0, 9.576, -3.869], [1.935, 8.208, -3.869], [0.0, 4.104, -3.869], [-1.935, 2.736, -3.869], [3.869, 4.104, -3.869], [-7.738, 5.472, -1.935], [-1.935, 6.84, -1.935], [3.869, 5.472, -1.935], [1.935, 1.368, -1.935], [-3.869, 5.472, -1.935], [1.935, 6.84, -1.935], [0.0, 5.472, -1.935], [-1.935, 1.368, -1.935], [1.935, 2.736, 0.0], [0.0, 9.576, 0.0], [-1.935, 2.736, 0.0], [3.869, 4.104, 0.0], [-1.935, 8.208, 0.0], [-3.869, 4.104, 0.0], [1.935, 8.208, 0.0], [0.0, 4.104, 0.0], [3.869, 5.472, 1.935], [1.935, 1.368, 1.935], [0.0, 5.472, 1.935], [-1.935, 1.368, 1.935], [-7.738, 5.472, 1.935], [-1.935, 6.84, 1.935], [-3.869, 5.472, 1.935], [1.935, 6.84, 1.935], [-1.935, 2.736, 3.869], [3.869, 4.104, 3.869], [1.935, 8.208, 3.869], [0.0, 4.104, 3.869], [1.935, 2.736, 3.869], [0.0, 9.576, 3.869], [-1.935, 8.208, 3.869], [-3.869, 4.104, 3.869], [-0.003, 5.462, 5.778], [-1.931, 1.358, 5.822], [-3.834, 5.483, 5.788], [1.921, 6.83, 5.791], [3.864, 5.471, 5.811], [-5.774, 6.85, 5.846], [0.007, 0.019, 5.783], [-1.919, 6.865, 5.832], [-3.817, 3.996, 7.624], [0.027, 4.036, 7.671], [-0.034, 9.612, 7.71], [3.884, 4.166, 7.804], [1.912, 8.268, 7.674], [-1.981, 8.219, 7.8], [1.994, 2.735, 7.817], [-1.873, 2.65, 7.818], [-0.02, 5.729, 9.275], [-3.906, 5.196, 9.597], [3.902, 5.728, 9.595], [0.024, 10.914, 9.682], [1.93, 6.995, 9.599], [-2.12, 6.775, 9.669], [-5.715, 6.772, 9.787], [-1.801, 1.507, 9.966], [0.0, 9.08, 11.249], [0.037, 5.02, 11.468], [-4.198, 3.673, 11.539], [-4.26, 7.179, 11.693], [3.458, 5.142, 11.85], [-1.715, 3.337, 12.349], [-1.546, 7.084, 12.337], [6.035, 5.274, 12.384], [1.673, 7.161, 12.335], [-6.083, 5.178, 12.611], [1.648, 3.517, 12.74], [-3.444, 5.25, 13.188], [4.324, 3.421, 13.289], [4.26, 7.028, 13.335], [-0.151, 1.581, 13.475], [-0.289, 8.912, 13.672], [-0.426, 5.244, 13.789], [1.9, 8.86, 14.51], [-5.794, 7.056, 14.492], [1.838, 5.322, 14.566], [-2.661, 3.41, 14.89], [-2.629, 7.076, 14.903], [5.085, 5.263, 14.934], [-0.04, 10.726, 15.585], [-0.021, 7.09, 15.642], [-0.045, 3.384, 15.601], [-4.445, 5.229, 15.834], [3.273, 7.076, 15.891], [3.278, 3.434, 15.857], [-1.833, 5.228, 16.56], [-1.844, 1.59, 16.598], [-1.838, 8.9, 16.569], [1.33, 5.236, 16.947], [1.374, 1.583, 16.907], [1.361, 8.909, 16.931], [3.51, 5.242, 17.836], [-4.202, 7.062, 17.817], [-4.217, 3.434, 17.84], [6.694, 5.245, 18.177], [-1.049, 7.075, 18.193], [-1.05, 3.418, 18.179], [-6.174, 5.245, 18.883], [1.568, 7.076, 18.885], [1.562, 3.408, 18.886], [-2.835, 5.246, 19.167], [4.898, 7.06, 19.176], [-2.842, 8.894, 19.156], [-0.224, 5.246, 19.898], [-0.23, 1.586, 19.908], [-0.236, 8.901, 19.914], [2.953, 5.238, 20.197], [-4.777, 7.061, 20.186], [2.952, 8.893, 20.209], [5.102, 5.217, 21.164], [-2.627, 7.092, 21.145], [-2.633, 3.42, 21.171], [0.55, 10.697, 21.476], [0.55, 7.097, 21.457], [0.539, 3.408, 21.473], [-4.574, 5.25, 22.132], [3.177, 7.056, 22.128], [3.188, 3.412, 22.114], [-1.249, 5.292, 22.467], [-1.256, 1.54, 22.477], [-1.243, 8.893, 22.542]]}}], "notes_on_the_results": {"notes": ["in cells 1, 3 and 4 the two interfaces together are rich in the semiconductor's anions, as the search could choose among a face's endings and add atoms; a real contact with fewer to draw on could have another barrier", "the search could add or remove atoms at the chemical potentials given, as if from a reservoir, and the interface energy includes what that gained; had the two crystals been their only source, with pure elements left over, the same cells would give 1.61 J/m², or less if those elements reacted in turn"]}, "run_times": ["structure search with the learned potential PET-MAD, 6 runs (164 to 202 atoms): 650 to 1,038 s each on 16 vCPUs (AMD EPYC, Intel Xeon).", "r²SCAN relaxation in our DFT code, 4 runs (164 to 202 atoms): 144 to 317 s each on 16 vCPUs (AMD EPYC, Intel Xeon).", "r²SCAN single point in our DFT code (180 atoms): 1,027 s on 16 vCPUs (Intel Xeon).", "r²SCAN single point in our DFT code, 3 runs (164 to 202 atoms): 145 to 288 s each on 16 vCPUs (AMD EPYC, Intel Xeon)."]}